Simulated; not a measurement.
{"formula": "Rh0.25Hf0.75Sn", "space_group": "P2_13", "property": "random alloy", "of": {"alloy": "Rh1-xHfxSn", "x": 0.75}, "method": {"name": "r²SCAN on a special quasirandom cell of 64 atoms, at 0 K and without the entropy of mixing", "program": "The DFT code, and icet 4.0 for the arrangement", "known_error": "We have no test on such alloys, and in our tests on eight alloys of two metals, the mixing energy missed the measured or fitted one by 17 meV per atom on average, and by 48 in Cu–Au."}, "notes": ["Neither end member was found to have moments, and the cell was calculated without spin.", "The distances are means over each shared site's 13 nearest atoms.", "The formation energy is relative to hcp Hf, fcc Rh and grey Sn.", "r²SCAN puts grey tin, the reference for Sn, about 0.1 eV per atom too far below white tin, the metal (against the real difference in Mehl et al., arXiv:2010.07168). So a metal's formation energy can be about 0.1 eV too high for each Sn atom, as our fit to measured intermetallics also finds, with a wide scatter. That changes its energy above the hull only where elemental Sn is a competing phase."], "values": {"mixing_energy_meV_per_atom": 30.3, "interaction_parameter_eV_per_shared_site": 0.323, "formation_energy_eV_per_atom": -0.306, "density_g_per_cm3": 10.89, "volume_Å3_per_atom": 21.22, "volume_above_vegards_law_percent": 0.9, "mean_nearest_neighbour_distances_Å": {"Rh–Rh": 3.52, "Rh–Hf": 3.4, "Rh–Sn": 2.9, "Hf–Hf": 3.4, "Hf–Sn": 3.01}}, "structure": {"cell": {"a": 5.538}, "sites": [[{"Rh": 0.25, "Hf": 0.75}, "4a", 0.1096, 0.1096, 0.1096], ["Sn", "4a", 0.4074, 0.4074, 0.4074]], "relaxed_in": "r²SCAN", "starting_structure": "one between the relaxed RhSn and HfSn, both begun in the structure of RhSn, which is a measured one from the Crystallography Open Database"}, "ground_state": {"method": "r²SCAN", "program": "dft", "energy_above_hull_meV_per_atom": 180}, "notes_on_the_results": {"notes": ["Among measured and predicted phases the hull is of HfSn2 (P6_222), HfRhSn (P-62c) and Hf5Sn4 (P6_3/mcm), and lies 150 meV per atom below the end members in this structure, from which the mixing energy is taken.", "The mixing energy takes the end members on the cell's own k-points, and would be 30.5 meV per atom with them on their usual meshes. In our tests on small cells of metals, the k-points left errors of up to 4 meV per atom in the mixing energy.", "The structure is the supercell's average, in RhSn's symmetry, and the atoms lie up to 0.69 Å from its sites. A learned potential took the relaxation's first steps, and DFT finished it."]}, "run_times": {"this_property": ["r²SCAN single point, 5 runs (8 atoms): from 8 s (250 k-points, spin-polarised, light settings) to 19 s (686 k-points) on 4 vCPUs, summing to 57 s.", "r²SCAN relaxation (8 atoms, 250 k-points, 4 steps): 11 s on 4 vCPUs (Intel Xeon).", "r²SCAN single point with band energies, 2 runs (8 atoms, 432 k-points): 7 s (bands at 6 k-points) and 33 s (bands at 100 k-points) on 4 vCPUs.", "r²SCAN single point with band energies (8 atoms, 432 k-points, bands at 295 k-points): 16 s on 16 vCPUs (Intel Xeon).", "r²SCAN single point with density of states (8 atoms, 128 k-points, 1,024-point k-mesh for the density of states): 12 s on 4 vCPUs (Intel Xeon 6975P-C).", "r²SCAN+SOC single point with density of states (8 atoms, 128 k-points, 1,024-point k-mesh for the density of states): 28 s on 4 vCPUs (Intel Xeon 6975P-C).", "r²SCAN+SOC single point with band energies (8 atoms, 128 k-points, bands at 8 k-points): 17 s on 4 vCPUs (AMD EPYC).", "The learned potential PET-MAD, first guess at the structure, which DFT may not use (8 atoms): 11 s on 4 vCPUs (Intel Xeon).", "r²SCAN single point, 7 runs (8 atoms): from 9 s (256 k-points, light settings) to 18 s (500 k-points) on 4 vCPUs (AMD EPYC), summing to 98 s.", "r²SCAN single point, 8 runs: from 15 s (16 atoms, 5×5×5 k-mesh, spin-polarised, light settings) to 7.9 min (64 atoms, 96 k-points) on 16 vCPUs (AMD EPYC), summing to 11 min.", "r²SCAN relaxation (8 atoms, 250 k-points, 4 steps): 22 s on 4 vCPUs (AMD EPYC).", "r²SCAN relaxation (64 atoms, 36 k-points, 7 steps): 8.8 min on 16 vCPUs (AMD EPYC).", "r²SCAN single point with band energies (8 atoms, 250 k-points, bands at 98 k-points): 33 s on 4 vCPUs (AMD EPYC).", "The learned potential PET-MAD, relaxations of the shaken end members, with the choice of their supercell (64 atoms): 19 s on 4 vCPUs (Intel Xeon).", "icet and the learned potential PET-MAD, search for a special quasirandom structure, and its relaxation to start DFT from (64 atoms): 43 s on 4 vCPUs (Intel Xeon).", "r²SCAN relaxation, unconverged (64 atoms, 36 k-points, 6 steps): 9.8 min on 16 vCPUs (AMD EPYC).", "Together these used 8.3 vCPU-hours.", "Of these, the runs added for a random alloy's supercell (methods run: r²SCAN, a learned potential) used 8.2 vCPU-hours.", "A calculation may also rest on runs that weren't added for it.", "Its runs, timed or not, include those on its pure end members."]}}